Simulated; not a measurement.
{"formula": "Ba3Bi2TeO9", "space_group": "P-3c1", "property": "an insulator's quasiparticle gap, as photoemission measures it", "method": {"name": "G₀W₀, starting from the crystal as relaxed in r²SCAN", "program": "dft", "settings": {"start": "r²SCAN"}, "as_run": ["G₀W₀ from r²SCAN, by the DFT code, on the structure that r²SCAN relaxed in the DFT code, with the screening's full dependence on frequency and without spin–orbit coupling or phonons."], "by_quantity": ["band gap, least direct gap: G₀W₀ from r²SCAN"], "in_general": "One step of many-body perturbation theory corrects a starting functional's band edges for screened exchange and correlation. Excitons, phonons and spin–orbit coupling, which usually lower absorption edges, are left out. Started from r²SCAN it averaged 0.1 eV above 24 simple solids' measured gaps, and started from HSE06 0.3, scattering by 0.2. From r²SCAN, shallow filled d levels left gaps too narrow, by 1.4 eV in CuCl and 0.5 in ZnO, probably partly because our basis is incomplete. The DFT code calculates the quasiparticle levels. Our own scripts extrapolate them in plane waves and k-points, interpolate the corrections onto the crystal's denser bands, and for heavy atoms may estimate spin–orbit coupling from its effect in r²SCAN."}, "notes": ["G₀W₀ from r²SCAN, by the DFT code, on the structure that r²SCAN relaxed in the DFT code, with the screening's full dependence on frequency and without spin–orbit coupling or phonons."], "caution": "Some of these results are doubtful; see the notes after them.", "structure": {"cell": {"a": 6.212, "c": 14.819}, "sites": [["Ba", "2a", 0, 0, 0.25], ["Ba", "4d", "1/3", "2/3", 0.081], ["Bi", "4d", "1/3", "2/3", 0.3324], ["Te", "2b", 0, 0, 0], ["O", "6f", 0.4459, 0, 0.25], ["O", "12g", 0.0759, 0.2857, 0.9248]], "relaxed_in": "r²SCAN", "starting_structure": "a measured one from the Crystallography Open Database"}, "values": {"band_gap_by_G₀W₀_from_r²SCAN_in_eV": 3.6, "least_direct_gap_by_G₀W₀_from_r²SCAN_in_eV": 3.75, "excess_of_the_least_direct_gap_over_the_band_gap_by_G₀W₀_from_r²SCAN_in_eV": 0.15}, "notes_on_the_results": {"notes": ["Band gap by G₀W₀: 3.60 eV, indirect, from a point near k = (0.01, 0.25, 0.11) to Γ. At their nearest, the two edges' k-points lie 0.30 Å⁻¹ apart. The least direct gap is 3.75 eV, at Γ. Here k is in the reciprocal axes of the conventional cell.", "In r²SCAN, G₀W₀'s two edge states lie 2.61 eV apart. With bare exact exchange in place of r²SCAN's exchange and correlation they would lie 9.2 eV apart, so screening takes back 5.6 eV. The quasiparticles' weights Z are 0.78 at the top and 0.82 at the bottom.", "Convergence: 9 k-points, with the screening and the empty bands cut off at 100 eV, give an unconverged 3.14 eV. Extrapolating the mesh, from 4 and 9 points, changes that by −0.01 eV. Extrapolating the basis, by runs with harder PAW files and cutoffs of up to 260 eV on a coarser mesh, and by a remainder that is fitted to higher cutoffs in small cells, changes it by +0.47 eV. An edge lies between the mesh's points, where the correction is interpolated. The numerical error is about ±0.09 eV, mostly from the basis.", "Spin–orbit coupling narrows r²SCAN's gap by 0.84 eV, and with its effect on each edge G₀W₀ would give about 2.76 eV."], "on_the_method": {"caveats": ["An edge lies between the mesh's points, where the correction is interpolated. The numerical error is about ±0.09 eV, mostly from the basis."], "uncertainty_of_the_calculation": {"band gap": "0.09 eV"}}}, "run_times": {"this_calculation": ["G₀W₀@r²SCAN quasiparticle energies with their ground state (30 atoms, 4 k-points, 1,255 bands, 100 eV screening cutoff): 30 s on 4 vCPUs (Intel Xeon).", "G₀W₀@r²SCAN quasiparticle energies with their ground state, 3 runs (30 atoms): from 16 s (9 k-points, 1,255 bands, 100 eV screening cutoff) to 87 s (4 k-points, 2,529 bands, 165 eV screening cutoff) on 16 vCPUs, summing to 2.2 min.", "G₀W₀@r²SCAN quasiparticle energies with their ground state (30 atoms, 4 k-points, 4,860 bands, 260 eV screening cutoff): 2.3 min on 60 vCPUs (AMD EPYC).", "r²SCAN single point with band energies, 2 runs (30 atoms, 36 k-points, bands at 2 k-points): 11 to 15 s each on 4 vCPUs (Intel Xeon).", "r²SCAN+SOC single point with band energies (30 atoms, 36 k-points, with a search for the band edges over many further k-points): 32 s on 16 vCPUs (AMD EPYC).", "Together these used 3.1 vCPU-hours."]}}